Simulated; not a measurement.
{"formula": "Nb2Ni3Cu", "space_group": "P6_3/mmc", "property": "plasma frequency and Fermi velocity", "method": {"name": "r²SCAN", "program": "The DFT code and BoltzTraP2 26.3.1", "known_error": "In our tests on 28 metals, its plasma frequencies missed the measured ones by 13% in the median and were mostly too high, most of all in the magnets Fe and FeSn, at 1.7 and 2.6 times the measured."}, "notes": ["BoltzTraP2 interpolated the bands from 4878 irreducible k-points. The sums over the Fermi surface are at 300 K, without spin–orbit coupling. The plasma frequency is Drude's, unscreened. All electrons are taken to have one mean free path λ, which isn't calculated. Correlations that make electrons heavier are left out.", "These are the figures of the magnetic order that is given, and can change much with that order.", "The remaining notes are on the crystal's structure and ground state.", "r²SCAN can give a metal moments that are too large, or that the real one lacks, and can choose the wrong order."], "structure": {"cell": {"a": 4.812, "c": 7.763}, "sites": [["Nb", "4f", "1/3", "2/3", 0.0604], ["Ni", "6h", 0.8311, 0.6622, 0.25], ["Cu", "2a", 0, 0, 0]], "relaxed_in": "r²SCAN", "starting_structure": "a calculated one from the Alexandria database"}, "values": {"plasma_frequency_eV": 2.92, "rms_fermi_velocity_1e5_m_per_s": 2.43, "resistivity_times_mean_free_path_1e-16_ohm_m2": 15.4, "lowest_plasma_frequency_eV": 2.85, "highest_plasma_frequency_eV": 2.95, "resistivity_times_mean_free_path_along_best_axis_1e-16_ohm_m2": 14.8, "resistivity_times_mean_free_path_along_worst_axis_1e-16_ohm_m2": 15.6, "spin_polarisation_of_current_percent": -9}, "ground_state": {"method": "r²SCAN", "program": "dft", "energy_above_hull_meV_per_atom": 69, "magnetic_order": "ferromagnetic"}, "notes_on_the_results": {"notes": ["The plasma frequency is 2.95 eV in the ab plane and 2.85 along c, with a root mean square of 2.92.", "The resistivity times λ is 15.6 × 10⁻¹⁶ Ω m² in the ab plane and 14.8 along c, with a harmonic mean of 15.4.", "The mean plasma frequency is 1.97 eV for the majority spin and 2.15 eV for the minority spin, which add in squares. In these sums the two spins have 0.36 and 0.36 states per eV and atom, with root-mean-square velocities of 2.33 and 2.54 × 10⁵ m/s. With one relaxation time, the current's spin polarisation is 9%, in favour of the minority spin."]}, "run_times": {"this_property": ["r²SCAN single point with band energies, 29 runs (12 atoms, 700 k-points, spin-polarised): from 21 s (bands at 120 k-points) to 71 s (bands at 320 k-points) on 16 vCPUs (Intel Xeon), summing to 22 min.", "BoltzTraP2, band interpolation and Boltzmann transport, 5 runs (12 atoms): from 9 s (23 bands, 56 irreducible k-points) to 54 s (23 bands, 1,820 irreducible k-points) on 4 vCPUs (AMD EPYC), summing to 1.7 min.", "BoltzTraP2, band interpolation and Boltzmann transport (12 atoms, 23 bands, 4,878 irreducible k-points): 2.6 min on 32 vCPUs (Intel Xeon).", "Together these used 7.3 vCPU-hours."]}}